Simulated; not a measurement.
{"formula": "Dy3FeGaSe7", "space_group": "P6_3", "property": "electric field gradients and quadrupole couplings", "method": {"name": "r²SCAN", "program": "our DFT code", "known_error": "In our tests on 74 crystals, none a known magnet or with a U, 83 quadrupole couplings lay typically 10% from the measured ones, but small ones can be far off, and in four salts with nearly degenerate d orbitals Fe's Mössbauer splittings were mostly 1.6 to 3 times too large."}, "notes": ["The gradients are for atoms at rest. Vzz is the tensor's principal value of largest size. A coupling is the size of eQVzz/h, for the isotope's tabulated quadrupole moment Q (Stone, IAEA, INDC(NDS)-0833, 2021). A site's number counts its element's sites in the structure's order.", "Any hyperfine field from the 4f moments of Dy is left out.", "The remaining notes are on the crystal's structure and ground state.", "Dy is calculated as trivalent, with its 4f electrons held in the core, so their moment and levels are left out. Its PAW file is pslibrary's, regenerated with an added f projector that was set by agreement with VASP.", "r²SCAN can choose the wrong magnetic order, or give one to a crystal that really has none."], "caution": "The crystal's structure or ground state is in some doubt; see the notes after the results.", "structure": {"cell": {"a": 10.021, "c": 6.445}, "sites": [["Dy", "6c", 0.1575, 0.3766, 0], ["Fe", "2a", 0, 0, 0.3306], ["Ga", "2b", "1/3", "2/3", 0.422], ["Se", "2b", "1/3", "2/3", 0.7917], ["Se", "6c", 0.0853, 0.5653, 0.2644], ["Se", "6c", 0.1065, 0.2415, 0.5894]], "relaxed_in": "r²SCAN", "starting_structure": "a measured one from the Crystallography Open Database"}, "values": {"sites": {"Dy": {"Vzz_1e21_V_per_m2": null}, "Fe": {"Vzz_1e21_V_per_m2": 15.6, "asymmetry": 0.1}, "Ga": {"Vzz_1e21_V_per_m2": 0.49, "asymmetry": 0.29, "Vzz_axis": "towards a neighbouring Se", "isotope": "69Ga", "quadrupole_coupling_size_MHz": 2.01, "highest_NQR_line_MHz": 1.02}, "Se1": {"Vzz_1e21_V_per_m2": 17.9, "asymmetry": 0.01}, "Se2": {"Vzz_1e21_V_per_m2": 14.1, "asymmetry": 0.16}, "Se3": {"Vzz_1e21_V_per_m2": -6.86, "asymmetry": 0.58}}}, "ground_state": {"method": "r²SCAN", "program": "our DFT code", "energy_above_hull_meV_per_atom": 37, "magnetic_order_without_4f_moments": "antiferromagnetic"}, "notes_on_the_results": {"notes": ["In 10²¹ V/m², Vzz comes out as −11.1 (asymmetry 0.04) at Dy. That isn't given as a value, since the 4f electrons are frozen as a round shell, which leaves out their own gradient.", "By Löwdin's projections, Ga's p orbital along the axis of Vzz holds 0.60 electrons, and the two across it 0.59 each on average. These counts move charge from anions to cations, so they compare only between sites with like neighbours, and to about 0.03 electron. In our tests an imbalance of under 0.2 electron followed the gradient poorly.", "The gradients are those of the magnetic state, whose order, uneven filling of the orbitals or slight distortion can give a site a gradient or an asymmetry that the structure's symmetry forbids. Where it makes a site's atoms differ, the largest is given. Vzz runs from −11.1 to −9.9 at Dy and from −6.86 to −4.34 at Se3. An NQR line leaves out the hyperfine field of that order, which would split it.", "The remaining notes are on the crystal's structure and ground state.", "A distortion to a lower symmetry strains the crystal by up to 0.5% and shifts atoms by up to 0.04 Å, which is averaged out in the structure that is given.", "Without a U, the gap in r²SCAN of a compound with moments on an open d shell can be several times too narrow."]}, "run_times": {"this_property": ["Our DFT code, r²SCAN single point with electric field gradients (48 atoms, 40 k-points, spin-polarised): 9.0 min on 16 vCPUs (AMD EPYC).", "Our DFT code, r²SCAN single point (48 atoms, 40 k-points, spin-polarised): 16 min on 16 vCPUs (AMD EPYC).", "Together these used 6.7 vCPU-hours."]}}